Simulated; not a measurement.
{"material": "CuZn(110) on B-ended HfB₂(0001) (aluminium diboride structure)", "family": "metal films on borides", "design": {"metal": "CuZn(110)", "substrate": "HfB2(0001):B"}, "interface": "CuZn(110) on B-ended HfB₂(0001) (aluminium diboride structure)", "metal_structure": "caesium chloride", "model": "A clean film on a clean face, at 0 K. It is strained to a common cell with at least six of its atoms to a layer, and never to a smaller one or a multiple of that, even where the two lattices match, so it usually meets the face at many different sites. The work of adhesion is the work to part them, or twice the metal's surface energy if that is less. The contact angle follows from it by the Young–Dupré equation.", "method": "r²SCAN+rVV10 with PAW at 450 eV, in the DFT code. The learned potential PET-MAD searched for the face's reconstruction and the film's placing, and DFT relaxed the lowest that it found, with the ceramic's lower half held and the film's outer layers rigid. There is no dipole correction. Each material's crystal and surface energy, and an insulator's band edges, were calculated once beforehand, and aren't among this design's timed runs.", "check_against_measurements": {"summary": "The work of adhesion was compared with published wetting, mostly read at second hand (Samsonov 1973, Passerone 2006 and 2007, and others). Nearly all is of liquid drops, whose works were divided by 0.78, the median ratio of the liquids' measured tensions to the calculated surface energies. On 18 pairs, changes were 1.21 J/m² off, against 1.36 for predicting none. All 18 were calculated to wet fully, though 13 were measured at over 90°, perhaps on oxidised faces. Each value is then twice the metal's surface energy, whatever the substrate. With one disputed pair, Cu on TiB₂, the method is no better than predicting no change. The height is unchecked. Those pairs are all on TiB₂, ZrB₂ and HfB₂, so the other borides are unchecked, as are films of Sb, Bi and compounds.", "properties": {"work of adhesion": {"bar": "missed, with an error in a change of 1.21 J/m² where at most 0.45 was allowed, and 55% of signs right where 80% were needed", "least_change_taken_as_resolved": "1.3 J/m²"}}}, "known_limit": "The work to part is the strained film's, while the metal's surface energy is the unstrained one. The contact angle, the cap on the work of adhesion and any interface energy therefore mix the two, and may be biased where the strain changes the film's area by over 5%, as it does in this cell. The size of that bias wasn't calculated.", "warnings": ["The film is perfectly ordered, and none of its elements is let gather at a face. Its contact angle is only formal."], "work_of_adhesion_J_per_m2": 3.23, "work_to_part_J_per_m2": 3.59, "work_to_part_before_sides_relax_J_per_m2": 4.05, "work_to_part_by_PET_MAD_J_per_m2": 2.7, "given_back_as_sides_relax_J_per_m2": {"film": 0.33, "ceramic": 0.13}, "contact_angle_degrees": 0, "metal_surface_energy_J_per_m2": 1.61, "ceramic_surface_energy_mean_of_both_faces_J_per_m2": 4.41, "first_layer_above_highest_ceramic_atom_angstrom": 1.87, "first_layer_to_nearest_ceramic_atom": {"Cu–Hf": {"least_angstrom": 3.05, "mean_angstrom": 3.58, "film_atoms": 6, "film_atoms_near_the_least": 2, "near_means_within_angstrom": 0.35}, "Cu–B": {"least_angstrom": 2.18, "mean_angstrom": 2.2, "film_atoms": 6, "film_atoms_near_the_least": 6, "near_means_within_angstrom": 0.35}, "Zn–Hf": {"least_angstrom": 4.07, "mean_angstrom": 4.09, "film_atoms": 6, "film_atoms_near_the_least": 6, "near_means_within_angstrom": 0.35}, "Zn–B": {"least_angstrom": 2.22, "mean_angstrom": 2.24, "film_atoms": 6, "film_atoms_near_the_least": 6, "near_means_within_angstrom": 0.35}}, "in_the_top_angstrom_of_a_cell_of_the_bare_face": "2 B", "area_angstrom2": 68.0, "film_principal_strains": [0.0162, -0.0666], "angle_as_laid_between_film_shortest_in_plane_bond_and_face_shortest_repeat_degrees": 27.0, "k_mesh": [5, 2, 1], "crystals": ["CuZn is indexed in Pm-3m, with a = 2.906 Å, as DFT relaxed it. It started from the Crystallography Open Database's entry 9008814, which PET-MAD relaxed first."], "structure_relaxed_by_PET_MAD": {"cell_angstrom": [[0.0, 5.425, 0.0], [-12.529, 0.0, 0.0], [0.0, 0.0, 27.936]], "elements": ["Hf", "Hf", "Hf", "Hf", "Hf", "Hf", "Hf", "Hf", "B", "B", "B", "B", "B", "B", "B", "B", "B", "B", "B", "B", "B", "B", "B", "B", "Hf", "Hf", "Hf", "Hf", "Hf", "Hf", "Hf", "Hf", "B", "B", "B", "B", "B", "B", "B", "B", "B", "B", "B", "B", "B", "B", "B", "B", "Hf", "Hf", "Hf", "Hf", "Hf", "Hf", "Hf", "Hf", "B", "B", "B", "B", "B", "B", "B", "B", "B", "B", "B", "B", "B", "B", "B", "B", "Zn", "Zn", "Zn", "Zn", "Zn", "Zn", "Cu", "Cu", "Cu", "Cu", "Cu", "Cu", "Zn", "Zn", "Zn", "Zn", "Zn", "Zn", "Cu", "Cu", "Cu", "Cu", "Cu", "Cu", "Zn", "Zn", "Zn", "Zn", "Zn", "Zn", "Cu", "Cu", "Cu", "Cu", "Cu", "Cu", "Zn", "Zn", "Zn", "Zn", "Zn", "Zn", "Cu", "Cu", "Cu", "Cu", "Cu", "Cu"], "positions_angstrom": [[-9.397, 0.0, 5.5], [-10.963, 2.713, 5.5], [-6.264, 0.0, 5.5], [-7.831, 2.713, 5.5], [-3.132, 0.0, 5.5], [-4.698, 2.713, 5.5], [-12.529, 0.0, 5.5], [-1.566, 2.713, 5.5], [-9.396, 1.808, 7.176], [-10.962, 4.521, 7.176], [-6.264, 1.808, 7.176], [-7.83, 4.521, 7.176], [-3.132, 1.808, 7.176], [-4.698, 4.521, 7.176], [-12.529, 1.808, 7.176], [-1.566, 4.521, 7.176], [-7.831, 0.905, 7.176], [-9.398, 3.617, 7.176], [-4.699, 0.905, 7.176], [-6.265, 3.617, 7.176], [-1.567, 0.905, 7.176], [-3.133, 3.617, 7.176], [-10.964, 0.905, 7.176], [-0.0, 3.617, 7.176], [-9.397, 0.0, 8.914], [-10.963, 2.713, 8.914], [-6.265, 0.0, 8.914], [-7.831, 2.713, 8.914], [-3.132, 0.0, 8.914], [-4.698, 2.713, 8.914], [0.0, 0.0, 8.914], [-1.566, 2.713, 8.914], [-9.396, 1.808, 10.654], [-10.961, 4.52, 10.654], [-6.261, 1.81, 10.662], [-7.827, 4.518, 10.659], [-3.131, 1.805, 10.664], [-4.697, 4.518, 10.665], [-0.001, 1.806, 10.658], [-1.567, 4.523, 10.661], [-7.827, 0.905, 10.659], [-9.395, 3.616, 10.654], [-4.697, 0.906, 10.665], [-6.261, 3.614, 10.661], [-1.566, 0.901, 10.66], [-3.13, 3.618, 10.664], [-10.961, 0.903, 10.653], [-0.0, 3.618, 10.658], [-9.39, 0.0, 12.373], [-10.965, 2.713, 12.372], [-6.26, 0.001, 12.385], [-7.836, 2.713, 12.403], [-3.141, 0.001, 12.41], [-4.683, 2.714, 12.412], [0.009, 0.0, 12.401], [-1.566, 2.714, 12.383], [-9.417, 1.793, 14.087], [-10.937, 4.506, 14.081], [-6.265, 1.813, 14.049], [-7.819, 4.532, 14.115], [-3.096, 1.794, 14.166], [-4.728, 4.509, 14.168], [-12.534, 1.822, 14.111], [-1.557, 4.524, 14.05], [-7.818, 0.89, 14.117], [-9.415, 3.631, 14.088], [-4.726, 0.916, 14.171], [-6.265, 3.616, 14.043], [-1.557, 0.904, 14.046], [-3.097, 3.63, 14.168], [-10.938, 0.918, 14.08], [-0.003, 3.6, 14.113], [-18.561, 6.789, 16.218], [-14.357, 6.742, 16.218], [-22.727, 6.764, 16.208], [-18.562, 9.453, 16.216], [-14.357, 9.501, 16.218], [-22.727, 9.483, 16.209], [-20.598, 8.124, 15.555], [-16.402, 8.119, 16.002], [-12.298, 8.123, 16.143], [-20.617, 5.41, 16.139], [-16.516, 5.405, 16.025], [-12.33, 5.412, 15.517], [-20.644, 6.831, 18.173], [-16.465, 6.768, 18.19], [-12.287, 6.697, 18.172], [-20.644, 9.412, 18.171], [-16.465, 9.473, 18.19], [-12.286, 9.546, 18.173], [-18.518, 8.121, 18.312], [-14.329, 8.121, 18.264], [-22.813, 8.122, 18.277], [-18.596, 5.408, 18.264], [-14.418, 5.408, 18.309], [-22.648, 5.409, 18.28], [-18.544, 6.765, 20.381], [-14.367, 6.765, 20.381], [-22.72, 6.765, 20.381], [-18.544, 9.478, 20.381], [-14.367, 9.478, 20.381], [-22.72, 9.478, 20.381], [-20.632, 8.121, 20.381], [-16.456, 8.121, 20.381], [-12.279, 8.121, 20.381], [-20.632, 5.408, 20.381], [-16.456, 5.408, 20.381], [-12.279, 5.408, 20.381], [-20.632, 6.765, 22.436], [-16.456, 6.765, 22.436], [-12.279, 6.765, 22.436], [-20.632, 9.478, 22.436], [-16.456, 9.478, 22.436], [-12.279, 9.478, 22.436], [-18.544, 8.121, 22.436], [-14.367, 8.121, 22.436], [-22.72, 8.121, 22.436], [-18.544, 5.408, 22.436], [-14.367, 5.408, 22.436], [-22.72, 5.408, 22.436]]}, "structure_relaxed_by_DFT": {"cell_angstrom": [[0.0, 5.425, 0.0], [-12.529, 0.0, 0.0], [0.0, 0.0, 27.936]], "elements": ["Hf", "Hf", "Hf", "Hf", "Hf", "Hf", "Hf", "Hf", "B", "B", "B", "B", "B", "B", "B", "B", "B", "B", "B", "B", "B", "B", "B", "B", "Hf", "Hf", "Hf", "Hf", "Hf", "Hf", "Hf", "Hf", "B", "B", "B", "B", "B", "B", "B", "B", "B", "B", "B", "B", "B", "B", "B", "B", "Hf", "Hf", "Hf", "Hf", "Hf", "Hf", "Hf", "Hf", "B", "B", "B", "B", "B", "B", "B", "B", "B", "B", "B", "B", "B", "B", "B", "B", "Zn", "Zn", "Zn", "Zn", "Zn", "Zn", "Cu", "Cu", "Cu", "Cu", "Cu", "Cu", "Zn", "Zn", "Zn", "Zn", "Zn", "Zn", "Cu", "Cu", "Cu", "Cu", "Cu", "Cu", "Zn", "Zn", "Zn", "Zn", "Zn", "Zn", "Cu", "Cu", "Cu", "Cu", "Cu", "Cu", "Zn", "Zn", "Zn", "Zn", "Zn", "Zn", "Cu", "Cu", "Cu", "Cu", "Cu", "Cu"], "positions_angstrom": [[-9.397, 0.0, 5.5], [-10.963, 2.713, 5.5], [-6.264, 0.0, 5.5], [-7.831, 2.713, 5.5], [-3.132, 0.0, 5.5], [-4.698, 2.713, 5.5], [-12.529, 0.0, 5.5], [-1.566, 2.713, 5.5], [-9.396, 1.808, 7.176], [-10.962, 4.521, 7.176], [-6.264, 1.808, 7.176], [-7.83, 4.521, 7.176], [-3.132, 1.808, 7.176], [-4.698, 4.521, 7.176], [-12.529, 1.808, 7.176], [-1.566, 4.521, 7.176], [-7.831, 0.905, 7.176], [-9.398, 3.617, 7.176], [-4.699, 0.905, 7.176], [-6.265, 3.617, 7.176], [-1.567, 0.905, 7.176], [-3.133, 3.617, 7.176], [-10.964, 0.905, 7.176], [-0.0, 3.617, 7.176], [-9.397, 0.0, 8.914], [-10.963, 2.713, 8.914], [-6.265, 0.0, 8.914], [-7.831, 2.713, 8.914], [-3.132, 0.0, 8.914], [-4.698, 2.713, 8.914], [0.0, 0.0, 8.914], [-1.566, 2.713, 8.914], [-9.398, 1.809, 10.636], [-10.965, 4.521, 10.636], [-6.262, 1.81, 10.646], [-7.829, 4.518, 10.642], [-3.135, 1.807, 10.652], [-4.698, 4.52, 10.652], [-0.004, 1.806, 10.642], [-1.57, 4.523, 10.646], [-7.829, 0.906, 10.642], [-9.398, 3.616, 10.636], [-4.698, 0.905, 10.652], [-6.262, 3.615, 10.646], [-1.57, 0.902, 10.646], [-3.135, 3.618, 10.652], [-10.965, 0.904, 10.636], [-0.004, 3.619, 10.642], [-9.396, -0.001, 12.348], [-10.969, 2.712, 12.349], [-6.269, -0.001, 12.365], [-7.839, 2.712, 12.385], [-3.145, -0.001, 12.401], [-4.69, 2.712, 12.401], [0.004, -0.001, 12.386], [-1.565, 2.712, 12.364], [-9.424, 1.795, 14.051], [-10.944, 4.508, 14.054], [-6.278, 1.803, 14.037], [-7.837, 4.54, 14.089], [-3.102, 1.799, 14.14], [-4.732, 4.511, 14.144], [-12.53, 1.825, 14.092], [-1.558, 4.517, 14.035], [-7.838, 0.883, 14.09], [-9.424, 3.628, 14.05], [-4.731, 0.912, 14.145], [-6.278, 3.62, 14.037], [-1.558, 0.907, 14.033], [-3.102, 3.625, 14.142], [-10.944, 0.915, 14.054], [-0.001, 3.598, 14.093], [-18.53, 6.789, 16.196], [-14.363, 6.762, 16.189], [-22.705, 6.78, 16.157], [-18.53, 9.476, 16.197], [-14.363, 9.502, 16.189], [-22.706, 9.484, 16.157], [-20.512, 8.135, 15.433], [-16.398, 8.131, 15.971], [-12.299, 8.132, 16.113], [-20.591, 5.419, 16.115], [-16.497, 5.419, 15.977], [-12.357, 5.421, 15.47], [-20.652, 6.852, 18.13], [-16.467, 6.776, 18.158], [-12.284, 6.696, 18.127], [-20.652, 9.41, 18.129], [-16.468, 9.485, 18.158], [-12.284, 9.566, 18.128], [-18.519, 8.131, 18.265], [-14.315, 8.131, 18.221], [-22.836, 8.131, 18.216], [-18.619, 5.419, 18.224], [-14.424, 5.418, 18.259], [-22.632, 5.419, 18.214], [-18.54, 6.774, 20.302], [-14.364, 6.774, 20.302], [-22.716, 6.774, 20.302], [-18.54, 9.487, 20.302], [-14.364, 9.487, 20.302], [-22.716, 9.487, 20.302], [-20.628, 8.13, 20.302], [-16.452, 8.13, 20.302], [-12.275, 8.13, 20.302], [-20.628, 5.418, 20.302], [-16.452, 5.418, 20.302], [-12.275, 5.418, 20.302], [-20.628, 6.774, 22.357], [-16.452, 6.774, 22.357], [-12.275, 6.774, 22.357], [-20.628, 9.487, 22.357], [-16.452, 9.487, 22.357], [-12.275, 9.487, 22.357], [-18.54, 8.13, 22.357], [-14.364, 8.13, 22.357], [-22.716, 8.13, 22.357], [-18.54, 5.418, 22.357], [-14.364, 5.418, 22.357], [-22.716, 5.418, 22.357]]}, "work_of_adhesion_is_capped": "The calculated work to part is larger than the metal's own work of cohesion, so the work of adhesion is the latter. The work to part is the interface's, and a margin of under about 0.1 J/m² doesn't settle which would break first.", "run_times": ["search of a film's placings with PET-MAD (120 atoms): 94 s on 16 vCPUs (AMD EPYC).", "r²SCAN+rVV10 relaxation of a slab, 5 runs (48 to 120 atoms): 38 to 413 s each on 16 vCPUs (AMD EPYC, Intel Xeon)."]}